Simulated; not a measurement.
{"formula": "Co3In2S2", "space_group": "R-3m", "property": "magnetocrystalline anisotropy and orbital moments", "method": {"name": "r²SCAN with spin–orbit coupling, in the projected form, by second variation, summed by tetrahedra, without the spins' canting", "program": "dft", "known_error": "On 20 ferromagnetic metals in our tests, given their measured structures and orders, it had the measured easy direction for 16 and the anisotropy constant within a factor of two for 10, but another order can reverse its sign. r²SCAN has no unique form for spins that can tilt. On 60 random magnets with small cells, in the DFT code but with smearing, older PAW data and coarser k-meshes, the spin–orbit part in its multicollinear form, which we trust less, differed from the projected form's by a median of 21%, and had the other sign for 6."}, "notes": ["The anisotropy is for 0 K, and includes the dipolar energy. We haven't tested the orbital moments against measurements.", "An element's sites are numbered as they come in the structure.", "The remaining notes are on the crystal's structure and ground state.", "r²SCAN can give a metal moments that are too large, or that the real one lacks, and can choose the wrong order.", "r²SCAN puts the magnetic metals Cr, Fe and Co too low in energy beside many of their compounds, so this crystal's energy above the hull may be too high."], "caution": "Some of these results are doubtful; see the notes after them.", "values": {"anisotropy_constant_MJ_per_m3": 0.018, "anisotropy_energy_meV_per_magnetic_atom": 0.0042, "easy_axis": "[1 −1 −4]", "hard_axis": "[1 −1 0.12]", "direction_is_clear_of_the_k_point_error": false, "orbital_moments_μB": {"spins along [1 −1 −4]": {"Co": 0.054, "In2": -0.002}, "spins along [110]": {"Co": 0.037, "In2": -0.006}}}, "structure": {"cell": {"a": 5.302, "c": 13.696}, "sites": [["Co", "9d", 0.5, 0, 0.5], ["In", "3a", 0, 0, 0], ["In", "3b", 0, 0, 0.5], ["S", "6c", 0, 0, 0.2779]], "relaxed_in": "r²SCAN", "starting_structure": "a measured one from the Crystallography Open Database"}, "ground_state": {"method": "r²SCAN", "program": "dft", "energy_above_hull_meV_per_atom": 74, "magnetic_order": "antiferromagnetic"}, "notes_on_the_results": {"notes": ["In the calculated order, spins are opposed in 2/3 of the Co–Co pairs at 2.65 Å. The real crystal's pattern can be another.", "Spin–orbit coupling is added to the collinear state by second variation. In r²SCAN the spin moments within atomic spheres are Co ±0.96 and ±0.80 μB.", "The easiest direction comes out as [1 −1 −4]. Spins along [110] cost 0.0042 meV per magnetic atom more, and along [1 −1 0.12], the hardest, 0.0377. The barrier between the first two is K = 0.0181 MJ/m³, to within about 0.0149 from the k-points and how they are summed. K is too near its error, so which direction is easier isn't settled. The order has less symmetry than the crystal, and these directions are for one of its domains.", "In meV per magnetic atom, the energy along [110] less that along [1 −1 −4] is made of +0.0020 from spin–orbit coupling in second variation with smearing, +0.0060 from removing the smearing and −0.0037 from the dipolar fields between the atoms (without a sample's shape). Half the change in each element's spin–orbit energy is Co −0.0907, In +0.0975, S −0.0044. That splits what two elements cause together equally between them, and would add up to the first part if second order were exact. The shares leave out what removing the smearing adds, so they are at best a rough guide to which element causes the anisotropy.", "Orbital moments are means over a site's atoms, projected on orthogonalised (Löwdin) atomic orbitals, in second variation, and positive where parallel to the atom's spin.", "The elements' parts nearly cancel, so second variation may be far off a self-consistent result.", "The dipolar part is summed over the spin density of the run without spin–orbit coupling. It leaves out each atom's field on itself, taking an atom to be all the points that lie nearest to it. With touching spheres as the atoms, it would be −0.0036 meV per magnetic atom, in place of −0.0037.", "In its projected form, r²SCAN sees the spin density only along the direction that is being tested, so a tilt of the spins away from that direction has no exchange field. Symmetry lets the spins cant when they lie along some of these directions. The projected form leaves out the energy of that canting, which can exceed the whole anisotropy, and reverse its sign.", "The finest k-mesh has 1,536 points. The directions' energies are summed on it by tetrahedra, which have no smearing but converge more slowly with the k-mesh. The density, the spin and orbital moments and the elements' shares have a Gaussian smearing of 0.1 eV. The PAW data and the cutoff, of 561 eV, are the defaults of the DFT code.", "The remaining notes are on the crystal's structure and ground state.", "In its magnetic order, a distortion strains the crystal by up to 0.6% and shifts atoms by up to 0.03 Å, which is averaged out in the structure that is given.", "The ground state's bands, in r²SCAN, touch or overlap only slightly, and that functional can close a real gap."]}, "run_times": {"this_property": ["r²SCAN single point (14 atoms, 192 k-points, spin-polarised): 60 s on 8 vCPUs (Intel Xeon).", "NumPy and SciPy, dipolar sum over the spin density: 7 s on 8 vCPUs (Intel Xeon).", "r²SCAN single point with force-theorem magnetic anisotropy, continued from the converged state (14 atoms, 192 k-points, 1,536-point k-mesh for the non-self-consistent bands, spin-polarised): 6.6 min on 8 vCPUs (Intel Xeon).", "Together these used 62 vCPU-minutes."]}}